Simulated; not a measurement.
{"formula": "NaZr2(PO4)3", "space_group": "R-3c", "property": "electric field gradients and quadrupole couplings", "method": {"name": "r²SCAN", "program": "dft", "known_error": "In our tests on 74 crystals, 83 quadrupole couplings of various elements lay typically 10% from the measured ones, and within 25% four times in five, though small ones can be far off."}, "notes": ["The gradients are for atoms at rest. Vzz is the tensor's principal value of largest size. A coupling is the size of eQVzz/h, for the isotope's tabulated quadrupole moment Q (Stone, IAEA, INDC(NDS)-0833, 2021). A site's number counts its element's sites in the structure's order.", "The remaining notes are on the crystal's structure and ground state.", "The gap in r²SCAN is typically 20 to 30% too narrow, by our tests."], "structure": {"cell": {"a": 8.857, "c": 22.667}, "sites": [["Na", "6b", 0, 0, 0], ["Zr", "12c", 0, 0, 0.1447], ["P", "18e", 0.2917, 0, 0.25], ["O", "36f", 0.0117, 0.1985, 0.1947], ["O", "36f", 0.0231, 0.1934, 0.9145]], "relaxed_in": "r²SCAN", "starting_structure": "a measured one from the Crystallography Open Database"}, "values": {"sites": {"Na": {"Vzz_1e21_V_per_m2": -0.72, "asymmetry": 0.0, "Vzz_axis": "along c", "isotope": "23Na", "quadrupole_coupling_size_MHz": 1.81, "highest_NQR_line_MHz": 0.905}, "Zr": {"Vzz_1e21_V_per_m2": -1.26, "asymmetry": 0.0, "isotope": "91Zr", "quadrupole_coupling_size_MHz": 5.38, "highest_NQR_line_MHz": 1.61}, "P": {"Vzz_1e21_V_per_m2": 0.54, "asymmetry": 0.0}, "O1": {"Vzz_1e21_V_per_m2": 9.17, "asymmetry": 0.04, "isotope": "17O", "quadrupole_coupling_size_MHz": 5.68, "highest_NQR_line_MHz": 1.7}, "O2": {"Vzz_1e21_V_per_m2": 9.11, "asymmetry": 0.21, "isotope": "17O", "quadrupole_coupling_size_MHz": 5.64, "highest_NQR_line_MHz": 1.68}}}, "ground_state": {"method": "r²SCAN", "program": "dft", "energy_above_hull_meV_per_atom": 0, "magnetic_order": "none"}, "run_times": {"this_property": ["r²SCAN single point with electric field gradients (36 atoms, 108 k-points): 10 s on 16 vCPUs (AMD EPYC)."]}}